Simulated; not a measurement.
{"step": "Ni(tmeda)Cl2* + AlH2* → Ni(tmeda)Cl* + AlH2Cl*", "abbreviations": {"tmeda": "tetramethylethylenediamine, C6H16N2"}, "face": "NiAl(100)", "about": "Part of a network of reactions for the thermal atomic layer deposition of NiAl on itself. The slab was cut from the crystal at rev-vdW-DF2's lattice (a = 2.881 Å), and is 8.6 Å thick, with its lowest 57% of atoms held and Al outermost. In rev-vdW-DF2 its surface energy is 26% above that of the lowest face that was tried, (110), at chemical potentials midway between those of the film's equilibria with its two neighbouring solids. In rev-vdW-DF2's tests of this slab with Cl, CO and an adatom, a finer k-mesh than the energies' moved an energy of adsorption by up to 0.02 eV (1.4%), a wider cell (where the site was the same) by 0.007 eV (0.4%), and more held layers by 0.03 eV (1.9%), where the percentages are of those energies' mean size.", "method": "Plane-wave PAW DFT in our DFT code. rev-vdW-DF2 made the structures and vibrations, from starts that learned potentials proposed, and r²SCAN+rVV10, optB88-vdW and RPBE are single points on those structures. optB88-vdW is close kin to rev-vdW-DF2, so their agreement shows little, and RPBE has no dispersion, so it binds large fragments too weakly. A star marks what is adsorbed. Each fragment is alone in its cell on a clean face, where a film that grows is crowded and rough. Energies are electronic, with no zero-point energy unless they say so. The slab is Al72Ni54, with its lowest 72 atoms held, in a cell of 1.49 nm² by 27.5 Å, with a dipole correction. Its k-mesh is 2×2 shifted for structures and 3×3 shifted for energies, which are extrapolated from a Gaussian smearing of 0.2 eV. Each energy had a search for lower electronic states. rev-vdW-DF2's also tested for a magnet, and the other methods have spin only where it found one. Wavenumbers are with the slab held still, so by the reduced mass the stretch of a bond to one of its atoms is too low, by up to about half where that atom is much the lighter. Reactants and products are each at their lowest found, and apart, from runs that aren't among those timed here. For a metal complex that any cycle doses, a whole silane, H2, O2, O3 and N2O, that is only among the forms in which it lands from the gas. Atoms count as bonded within 1.22 times the sum of their covalent radii plus 0.1 Å, and hollows of different stacking aren't told apart.", "search": "The learned potential PET-MAD began 36 scans and 80 guesses with the bonds half made, and refined the lowest. Another learned potential climbed from 32 copies of the lowest tops. A second search began from a low pose of Ni(tmeda)Cl2* that DFT had relaxed. DFT tried 3 of the lowest paths, and a lower one may exist. Moves between sites and conformers are taken to be faster than the step. One calculator jumped between all these structures, which is the likely cause of any warning on its trajectory's energy.", "known_errors": ["Against 15 barriers of small molecules on Ru, Rh, Ir and NiAl, derived from measurements (three are those of functionals that match molecular beams, one of them RPBE), the mean absolute error was 0.41 eV (46% of the mean size) in rev-vdW-DF2, 0.50 (55%) in r²SCAN+rVV10, 0.35 (39%) in optB88-vdW and 0.16 (18%) in RPBE. On average rev-vdW-DF2 put the 7 from the gas 0.56 eV (77%) too low, the 5 splittings on the surface 0.29 eV (31%) too low and the 3 recombinations 0.28 eV (22%) too high. In rev-vdW-DF2, 29 differences between them of over 0.2 eV (0.87 on average) were 58% off, and 86% had the right sign. So rev-vdW-DF2 missed our pass mark (0.2 eV and 25%, with differences under 50% off and 85% right in sign). RPBE met it. Trends between faces are barely tested. No measured case had a halogen, a precursor or a large ligand, or was on Mo or a silicide.", "In all 26 whole reactions that were checked against tabulated enthalpies (of metal halides, carbonyls and RuO₄), all four methods put the way from the gaseous precursor to the film too far uphill, by a mean 1.6 to 1.9 eV a molecule (47% to 57% of the mean size). Their spread doesn't show this error, and how it's shared among the steps is unknown.", "A random 162 steps were searched again on PET-MAD alone, about three times as hard and from another seed. In rev-vdW-DF2 its top was over 0.1 eV lower (about 14% of a typical barrier) in 24, and that much higher in 11. Only 10 of the lower ones were converged saddles that lead to the products, and those were at most 0.5 eV lower.", "As a test of the program alone, VASP made r²SCAN+rVV10 single points on the same structures for 1099 steps of smaller fragments without spin. Its barriers differed from our DFT code's by a mean 0.004 eV (0.6% of their mean size), and by at most 0.03."], "outcome": "The top is a saddle that was converged on DFT's forces, with a negative curvature along its mode. DFT relaxations from its two sides gave the structures before and after it. Those could stop at 0.05 eV/Å, so either may be a shelf and no true minimum.", "top_above_the_reactants_eV": {"rev-vdW-DF2": 0.38, "r²SCAN+rVV10": 0.45, "optB88-vdW": 0.42, "RPBE": 0.57, "range": "0.19 eV, 42% of their mean size (0.07 eV without RPBE)"}, "reaction_energy_eV": {"rev-vdW-DF2": -0.13, "r²SCAN+rVV10": -0.12, "optB88-vdW": -0.11, "RPBE": -0.32, "range": "0.21 eV, 124% of their mean size (0.02 eV without RPBE)", "signs": "agree"}, "rates": {"about": "By transition-state theory, at kT/h over the highest in free energy of the top and the two sides, with no tunnelling, diffusion or count of equivalent paths. Where two fragments meet, a constant is per site, and is to be multiplied by both coverages. The adsorbate's atoms vibrate harmonically on a rigid slab, with imaginary modes and those under 50 cm⁻¹ raised to that, which understates the entropy of what is loosely bound.", "°C": [200, 300, 400], "forward": {"rev-vdW-DF2_zero_point_change_to_the_top_eV": 0.0, "rev-vdW-DF2_prefactor_over_the_top_at_300_°C_per_s": "9.9e+11", "log10_rate_constant_per_s": {"rev-vdW-DF2": [8.0, 8.6, 9.1], "r²SCAN+rVV10": [7.2, 8.0, 8.6], "optB88-vdW": [7.6, 8.3, 8.8], "RPBE": [5.9, 7.0, 7.7], "range": [2.1, 1.6, 1.4], "range_without_RPBE": [0.8, 0.6, 0.5]}}, "backward": {"rev-vdW-DF2_zero_point_change_to_the_top_eV": -0.04, "rev-vdW-DF2_prefactor_over_the_top_at_300_°C_per_s": "9.0e+11", "log10_rate_constant_per_s": {"rev-vdW-DF2": [6.9, 7.8, 8.4], "r²SCAN+rVV10": [6.2, 7.2, 7.9], "optB88-vdW": [6.7, 7.6, 8.3], "RPBE": [2.9, 4.5, 5.6], "range": [4.0, 3.3, 2.8], "range_without_RPBE": [0.7, 0.6, 0.5]}}}, "in_rev-vdW-DF2": {"apart": {"Ni(tmeda)Cl2*": "Ni to 4 Al; N to 1 Al; Cl to 1 Al (×2)", "AlH2*": "Al to 4 Al; H to 1 Al", "AlH2Cl*": "Al to 4 Al; H to 1 Al (×2)", "Ni(tmeda)Cl*": "Ni to 4 Al and 1 Ni; N to 1 Al; Cl to 1 Al"}, "along_the_path": {"before": {"eV_against_the_top_on_the_structures_mesh": -0.24, "parting_Ni1–Cl26_Å": 2.59, "forming_Cl26–Al28_Å": 4.48, "bonded": "Ni to 4 Al; N to 1 Al; Cl to 1 Al (×2); Al to 4 Al; H to 1 Al (×2)"}, "top": {"eV_against_the_top_on_the_structures_mesh": 0.0, "parting_Ni1–Cl26_Å": 3.41, "forming_Cl26–Al28_Å": 3.66, "bonded": "Ni to 4 Al and 1 Ni; N to 1 Al; Cl to 2 Al; Cl to 1 Al; Al to 4 Al; H to 1 Al (×2)"}, "after": {"eV_against_the_top_on_the_structures_mesh": -0.25, "parting_Ni1–Cl26_Å": 4.61, "forming_Cl26–Al28_Å": 2.58, "bonded": "Ni to 4 Al and 1 Ni; N to 1 Al; Cl to 1 Al (×2); Al to 4 Al; H to 1 Al (×2)"}}, "at_the_top": {"bonds_to_the_slab_Å": {"Ni1–Al(s)": [2.35, 2.4, 2.56, 2.6], "Ni1–Ni(s)": [2.74], "N17–Al(s)": [2.27], "Cl26–Al(s)": [2.38, 2.64], "Cl27–Al(s)": [2.26], "Al28–Al(s)": [2.64, 2.73, 2.82, 2.87], "H29–Al(s)": [1.73], "H30–Al(s)": [1.76]}, "own_bonds_Å": {"Ni1–N6": 2.1, "C2–N6": 1.48, "N6–C7": 1.49, "N6–C11": 1.49, "C11–C14": 1.52, "C14–N17": 1.5, "N17–C18": 1.49, "N17–C22": 1.49, "Ni1–Cl27": 2.44, "Al28–H29": 1.77, "Al28–H30": 1.78}, "bader_charge_e": -3.51, "bader_charges_e": {"Ni1": -0.83, "C2": 0.3, "N6": -0.92, "C7": 0.28, "C11": 0.29, "C14": 0.27, "N17": -1.08, "C18": 0.26, "C22": 0.27, "Cl26": -0.85, "Cl27": -0.78, "Al28": 0.73}, "work_function_eV": {"clean": 4.24, "with_it": 3.19}, "d_band_centre_of_the_bonded_atoms_when_clean_eV": -1.97, "largest_move_of_a_slab_atom_Å": 0.16, "wavenumbers_cm-1": "66i 66 71 74 82 109 115 135 138 145 151 160 164 179 195 201 205 217 221 241 260 263 285 301 310 339 344 348 439 451 473 489 514 519 660 779 803 847 952 968 991 1003 1048 1054 1077 1088 1110 1115 1128 1147 1152 1167 1172 1209 1221 1262 1269 1290 1329 1372 1383 1390 1405 1409 1418 1420 1422 1425 1434 1438 1439 1446 1448 1456 2862 2876 2883 2893 2896 2898 2903 2927 2966 2980 2981 3004 3011 3022 3033 3061", "structure_Å": "Ni1 0.00 0.00 1.38; C2 0.40 0.11 4.35; H3 1.21 -0.62 4.21; H4 0.57 0.69 5.27; H5 -0.54 -0.45 4.44; N6 0.31 1.02 3.19; C7 -0.85 1.91 3.41; H8 -1.78 1.32 3.37; H9 -0.89 2.68 2.63; H10 -0.77 2.41 4.40; C11 1.53 1.88 3.13; H12 1.55 2.52 4.03; H13 1.42 2.54 2.25; C14 2.82 1.07 3.03; H15 2.65 0.16 2.43; H16 3.14 0.75 4.04; N17 3.97 1.81 2.42; C18 5.20 1.05 2.80; H19 5.30 1.05 3.90; H20 5.12 0.01 2.45; H21 6.08 1.53 2.36; C22 4.09 3.17 3.01; H23 5.02 3.63 2.66; H24 4.11 3.09 4.12; H25 3.25 3.80 2.70; Cl26 -3.22 -0.87 2.07; Cl27 0.04 -2.26 2.29; Al28 -4.35 -4.33 1.78; H29 -4.20 -6.10 1.67; H30 -2.57 -4.26 1.72; Ni(s) -0.16 -0.22 -1.35; Al(s) -0.14 1.86 -0.05; Al(s) 1.90 -0.19 -0.07; Al(s) -2.18 -0.16 0.05; Al(s) -0.14 -2.22 0.03; Al(s) 3.89 1.92 0.15; Al(s) -4.22 -2.12 -0.04; Al(s) -4.20 -6.38 -0.03; Al(s) -2.15 -4.25 0.01; Al(s) -6.37 -4.18 0.07"}}, "notes": ["Whatever has over nine atoms other than H is in a wider cell than the rest. Each energy is taken against its own cell's clean slab."], "run_times": ["a search for a fragment's poses with the learned potential PET-MAD (153 atoms): 1,703 s on 16 vCPUs (AMD EPYC).", "a search for a step's saddles with the learned potential PET-MAD, 2 runs (156 atoms): 3,140 to 6,348 s each on 16 vCPUs (AMD EPYC, Intel Xeon).", "rev-vdW-DF2 search for a saddle and its ends in our DFT code, with the learned potential PET-MAD choosing the steps, 2 runs (156 atoms): 1,232 to 3,120 s each on 16 vCPUs (AMD EPYC).", "rev-vdW-DF2 relaxation of a slab in our DFT code (126 atoms): 69 s on 16 vCPUs (Intel Xeon).", "rev-vdW-DF2 single point on a slab in our DFT code, with a search for lower electronic states, 3 runs (126 to 156 atoms): 41 to 721 s each on 16 vCPUs (AMD EPYC).", "r²SCAN+rVV10 single point on a slab in our DFT code, with a search for lower electronic states, 2 runs (126 to 156 atoms): 300 to 311 s each on 16 vCPUs (AMD EPYC, Intel Xeon).", "optB88-vdW single point on a slab in our DFT code, with a search for lower electronic states, 2 runs (126 to 156 atoms): 98 to 259 s each on 16 vCPUs (AMD EPYC, Intel Xeon).", "RPBE single point on a slab in our DFT code, with a search for lower electronic states, 2 runs (126 to 156 atoms): 64 to 196 s each on 16 vCPUs (AMD EPYC, Intel Xeon).", "searches for saddles and their ends with a learned potential, and not DFT (156 atoms): 28 s on one shared H100.", "rev-vdW-DF2 force constants of an adsorbate by finite differences in our DFT code, 5 runs (156 atoms): 890 to 2,804 s each on 16 vCPUs (AMD EPYC, Intel Xeon)."]}